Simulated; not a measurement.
{"formula": "Na3Pa2NbN6", "space_group": "C2/m", "property": "band gap", "method": {"name": "HSE06, without phonons or spin–orbit coupling, but for the values that name the coupling", "program": "dft", "known_error": "In our three tests on gaps that end in an empty f level, HSE06 without spin–orbit coupling lay 0 to 1.1 eV above the measured optical gap."}, "notes": ["The change that spin–orbit coupling makes to the gap is from HSE06 made self-consistent with it.", "Coordinates of k are in the reciprocal axes of the conventional cell.", "The remaining notes are on the crystal's structure and ground state.", "Few compounds of Pa have been made, so a missing competing phase is likelier than usual."], "structure": {"cell": {"a": 5.915, "b": 10.262, "c": 5.969, "beta": 108.95}, "sites": [["Na", "2a", 0, 0, 0], ["Na", "4g", 0, 0.3435, 0], ["Pa", "4h", 0, 0.1669, 0.5], ["Nb", "2d", 0, 0.5, 0.5], ["N", "4i", 0.2444, 0, 0.6877], ["N", "8j", 0.22, 0.3419, 0.6886]], "relaxed_in": "r²SCAN", "starting_structure": "a calculated one from the Alexandria database"}, "values": {"band_gap_eV": 2.33, "gap_type": "indirect", "valence_top_at": "zone-boundary point k = (0.5, 0.5, 0)", "conduction_bottom_at": "Γ", "least_direct_gap_eV": 2.47, "least_direct_gap_at": "Γ", "band_gap_with_spin_orbit_eV": 2.09, "least_direct_gap_with_spin_orbit_eV": 2.38}, "ground_state": {"method": "r²SCAN", "program": "dft", "energy_above_hull_meV_per_atom": 29, "band_gap_eV": 1.6, "band_gap_with_spin_orbit_eV": 1.35, "magnetic_order": "none"}, "run_times": {"this_property": ["HSE06 single point with band energies, 2 runs (12 atoms, bands at 2 k-points): 29 s (3×3×3 k-mesh) and 59 s (4×4×4 k-mesh) on 16 vCPUs (Intel Xeon).", "HSE06+SOC single point with band energies (12 atoms, 3×3×3 k-mesh, bands at 2 k-points): 2.8 min on 16 vCPUs (Intel Xeon).", "Together these used 68 vCPU-minutes."]}}